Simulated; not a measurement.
{"formula": "RhAsS4", "space_group": "C2/m", "property": "one free layer's structure and bands, and the energy to peel it off the crystal", "method": {"name": "r²SCAN+rVV10, with HSE06 for the gap that is marked so", "program": "dft", "known_error": "In our tests its exfoliation energies lay within the wide scatter of measurements for three crystals and 35% under the one measurement for a fourth, the gaps of 11 monolayers were on average a fifth narrower than tunnelling spectra give on a substrate (which itself narrows them), and the ionisation energies of three dichalcogenides were within 0.15 eV of the usual values on a substrate, so that with the narrow gaps their affinities came out 0.4 to 0.6 eV too large, while wide-gap BN's ionisation energy was 1.5 eV too small. Those tests were all without HSE06."}, "notes": ["X lies along the layer's a, and Y along its b.", "The layer's values leave out spin–orbit coupling.", "The shortest contact between the crystal's layers is S–S.", "The layer was relaxed with about 14 Å of vacuum between its images, keeping its symmetry, and wasn't tested for distortions or unstable vibrations. Its cell is converged to about 0.3% by its stress, with any steps made between relaxations in fixed cells.", "The space group and the ground state are the bulk crystal's, as are the sizes of the errors in the later notes, though their warnings about the method hold for the layer too."], "caution": "Some of these results are doubtful; see the notes after them.", "structure": {"free_layer": {"layer_group_in_its_standard_setting": "p2/m11", "cell": {"a": 3.44, "b": 5.944, "gamma": 90.0}, "columns": ["element", "x", "y", "height_Å"], "atoms": [["Rh", 0.0, 0.0, 0.0], ["As", 0.5, 0.5, 0.0], ["S", 0.0, 0.6755, -1.347], ["S", 0.5, 0.1687, -1.259], ["S", 0.5, 0.8313, 1.259], ["S", 0.0, 0.3245, 1.347]], "relaxed_in": "r²SCAN+rVV10"}, "bulk_crystal": {"cell": {"a": 11.472, "b": 3.446, "c": 5.951, "beta": 101.15}, "sites": [["Rh", "2a", 0, 0, 0], ["As", "2d", 0, 0.5, 0.5], ["S", "4i", 0.1193, 0, 0.3686], ["S", "4i", 0.3878, 0, 0.1262]], "relaxed_in": "r²SCAN+rVV10", "starting_structure": "a calculated one from the Alexandria database"}}, "values": {"exfoliation_energy_meV_per_Å2": 19.9, "exfoliation_energy_meV_per_atom": 68, "exfoliation_energy_from_a_better_stacking_meV_per_Å2": 20.3, "layer_band_gap_eV": 1.26, "layer_gap_is_direct": false, "layer_least_direct_gap_eV": 1.42, "layer_valence_top_at": "Γ", "layer_conduction_bottom_at": "Y", "layer_band_gap_hse06_eV": 1.78, "layer_ionisation_energy_eV": 6.39, "layer_electron_affinity_eV": 5.12, "layer_magnetic_order": "none", "layer_thickness_between_outermost_nuclei_Å": 2.69, "layer_strain_when_freed_percent": {"least": -0.2, "greatest": -0.1}, "layer_spacing_in_the_crystal_Å": 5.63, "shortest_contact_between_layers_Å": 3.55}, "ground_state": {"method": "r²SCAN+rVV10", "program": "dft", "energy_above_hull_meV_per_atom": 28, "magnetic_order": "none"}, "notes_on_the_results": {"notes": ["By an estimate from runs of rigid layers, the crystal would gain 0.4 meV/Å² by sliding its layers to another stacking.", "Where the edges lie is less sure than the gap, since other valleys may come close.", "In HSE06, by the DFT code, at the same positions and without spin–orbit coupling, the layer's gap is 1.78 eV, indirect by 0.10 eV. The crystal's gap in HSE06 is 1.42 eV.", "The remaining notes are on the crystal's structure and ground state.", "At its size, the gap in r²SCAN+rVV10 is typically 20 to 40% too narrow, by our tests, and can be under half the real one."]}, "run_times": {"this_property": ["r²SCAN+rVV10 single point, 10 runs (6 atoms): from 8 s (28 k-points, cell with vacuum) to 22 s (378 k-points) on 4 vCPUs (AMD EPYC), summing to 2.5 min.", "r²SCAN+rVV10 single point (6 atoms, 378 k-points): 7 s on 16 vCPUs (AMD EPYC).", "r²SCAN+rVV10 relaxation in a fixed cell, 4 runs (6 atoms, 54 k-points, cell with vacuum): from 6 s to 8 s (both of those: 4 steps) on 16 vCPUs, summing to 29 s.", "r²SCAN+rVV10 single point with band energies, 2 runs (6 atoms, 28 k-points, cell with vacuum): 10 s (bands at 15 k-points) and 13 s (bands at 66 k-points) on 4 vCPUs (AMD EPYC).", "r²SCAN+rVV10 single point with band energies (6 atoms, 28 k-points, bands at 80 k-points, cell with vacuum): 9 s on 16 vCPUs (AMD EPYC).", "HSE06 single point with band energies (6 atoms, 70 k-points, bands at 7 k-points): 28 s on 32 vCPUs (AMD EPYC).", "HSE06 single point with band energies (6 atoms, 128 k-points, bands at 5 k-points): 24 s on 16 vCPUs (AMD EPYC).", "Together these used 45 vCPU-minutes."]}}